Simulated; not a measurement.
{"material": "amorphous SiO₂/largely crystalline HfO₂ with an oxide layer of 50% In and 50% Sr", "family": "dipole layers between amorphous silica and largely crystalline hafnia", "design": {"dopant": "Sr", "codopant": "In", "share": 50}, "added_cations_1e14_per_cm2": {"In": 3.63, "Sr": 3.63}, "method": "Learned potentials made this structure. NEP89 quenched the two films, and PET-MAD relaxed them, and then, with every mass set to 25 u, melted the middle of the stack at 5000 K, held it at 3200 K for 4.5 ps, cooled it to 1400 K in 9 ps and then to 100 K, and relaxed it. r²SCAN at 500 eV (PAW, Γ point, dipole correction) then relaxed it for up to 12 steps, towards 0.12 eV/Å. Atoms tagged 0 stayed where the potentials put them, and those tagged 2 moved as one body. The undoped stacks' and crystalline oxides' values were calculated beforehand in the DFT code, with the same PAW files. A threshold shift is the vacuum step of a blank, which is the same stack with a layer of HfO₂, less this stack's.", "check_against_measurements": "This method missed its check: for six elements, differences between mean shifts were 0.32 V off, where 0.25 was allowed and predicting no change gives 0.44. That supports a large change's direction, and not its size. The other quantities are unchecked. No measured shift was compared for In. Measured with Sr alone, in other stacks: the most negative of five caps of unknown dose (Kirsch et al., Applied Physics Letters, 2008), whose shifts were 0.25 to 0.6 V in size (Sivasubramani et al., VLSI Symposium 2007).", "limits": "There is no silicon channel, gate metal or fixed charge, and the layer was put at the interface by hand. The potentials have no explicit long-range electrostatics. PET-MAD's energies favour large dipoles more than r²SCAN's do, so it probably exaggerates differences between layers. The slab's free faces can set its gap. The melt's height is fixed by an assumed volume for each oxide, which the added thickness mostly repeats.", "note": "This is one small glass. Its step scatters from glass to glass by 0.6 to 1.2 V, depending on the layer, so only the mean of many is a prediction. A state's shares are as the DFT code divides it among the atoms, and another division would give other shares.", "zero_of_the_shifts": "The blank only adds HfO₂ to HfO₂, which should shift nothing, yet its vacuum step lies 0.26 ± 0.05 V from that of the stack with no layer, for an unknown cause. So the zero of these shifts is unsure by about that much, and those from the blank were mostly more negative than the measured ones.", "threshold_shift_of_all_cells_V": {"mean": -0.814, "standard_error": 0.07, "cells": 127, "mean_from_the_stack_with_no_layer": -0.549}, "r2SCAN": {"vacuum_step_hafnia_less_silica_eV": 0.139, "slab_gap_eV": 3.103, "highest_filled_state_shares": {"O": 0.94, "Si": 0.0, "Hf": 0.04, "Sr": 0.02, "In": 0.0}, "lowest_empty_state_shares": {"O": 0.53, "Si": 0.05, "Hf": 0.02, "Sr": 0.03, "In": 0.37}, "threshold_shift_V": -2.063, "largest_force_left_eV_per_angstrom": 0.049, "dopants": {"In": {"effective_coordination_number": 4.16, "oxygen_bond_angstrom": 2.066, "share_of_its_oxygens_on_Si": 0.71, "share_of_its_oxygens_on_Hf": 0.35}, "Sr": {"effective_coordination_number": 5.17, "oxygen_bond_angstrom": 2.562, "share_of_its_oxygens_on_Si": 0.57, "share_of_its_oxygens_on_Hf": 0.43}}, "Si_O_Si_bridges": 41, "oxygens_on_one_Si": 14, "O_O_bonds": 0}, "structure_from_the_learned_potentials": {"cell_angstrom": [10.5, 10.5, 29.0], "elements": "O O O O O Si O Si O O O O Si O Si O Si O Si O O O O Si O Si Si Si O Si O O O Si O Si Si O Si Si O O Si O O Si O Si O O O O O O O Si Si O O O O Si O O O O O O Si O O Si O O O O Hf O Hf Hf Hf Hf O O O O O O O Hf O O O O O O Hf O Hf Hf O O O O O O Hf O O O O Hf O Hf O O O Hf O Hf O O O O Hf O O O O O Hf Hf Hf O O Hf Hf O O Hf O Hf Hf Hf O Sr Sr O In O Sr O O O Sr In In O In O O O", "tags": "111010001010100110011111111010010001111111010010001100111010000001000010112111222221212221211121221211112122112121212222221122122212111112112112111111111111111111", "positions_angstrom": [[4.253, 1.91, 10.005], [2.678, 7.706, 9.878], [5.981, 6.758, 12.069], [7.817, 4.798, 8.006], [1.323, 5.678, 10.521], [1.522, 1.25, 6.255], [5.402, 3.393, 7.749], [4.64, 0.647, 6.386], [6.143, 1.817, 14.721], [2.52, 8.545, 5.435], [3.988, 4.414, 9.824], [1.077, 5.396, 6.736], [4.403, 0.434, 9.454], [9.558, 6.74, 7.967], [8.636, 4.002, 6.85], [9.414, 1.208, 9.462], [2.267, 6.834, 11.163], [3.071, 0.876, 6.141], [10.462, 2.067, 8.609], [2.132, 5.181, 15.227], [1.638, 7.847, 12.262], [7.73, 6.563, 10.071], [4.176, 1.121, 13.154], [9.643, 3.332, 13.218], [0.069, 4.232, 12.171], [1.225, 9.355, 12.882], [5.309, 0.536, 14.13], [1.106, 8.886, 6.153], [8.446, 6.88, 12.87], [4.436, 5.568, 5.754], [0.708, 10.421, 5.692], [0.742, 3.042, 9.752], [4.964, 9.688, 5.753], [10.241, 6.297, 6.548], [1.336, 2.779, 5.65], [6.537, 10.076, 11.547], [4.691, 6.347, 12.95], [1.933, 1.9, 14.317], [4.057, 3.196, 10.947], [2.607, 1.551, 12.942], [3.486, 6.072, 11.901], [9.449, 4.78, 9.87], [2.011, 4.146, 6.282], [1.959, 0.195, 12.239], [1.316, 8.785, 7.779], [4.153, 4.334, 8.234], [4.25, 7.378, 14.114], [5.995, 3.208, 6.225], [0.04, 7.7, 5.77], [4.352, 5.691, 7.375], [5.473, 3.444, 11.655], [10.053, 3.854, 14.692], [7.597, 3.036, 6.119], [9.241, 5.176, 5.88], [2.964, 10.228, 9.302], [0.363, 4.385, 10.599], [7.512, 7.186, 11.627], [9.753, 3.099, 7.591], [7.467, 8.791, 11.272], [5.626, 4.54, 5.36], [3.855, 8.33, 7.674], [4.02, 8.399, 6.044], [4.667, 7.1, 5.308], [5.421, 1.825, 5.621], [1.115, 1.322, 7.8], [5.301, 10.066, 10.487], [2.792, 3.655, 7.635], [5.012, 0.698, 7.971], [2.661, 8.774, 8.696], [3.067, 4.83, 5.24], [4.96, 5.038, 13.945], [8.626, 5.834, 8.936], [3.038, 2.539, 16.894], [5.571, 3.189, 19.335], [2.22, 2.062, 23.758], [5.733, 6.458, 16.3], [3.823, 6.076, 15.701], [9.139, 8.396, 19.576], [7.47, 8.459, 23.331], [2.218, 5.873, 22.236], [0.469, 8.46, 23.334], [0.47, 3.209, 23.334], [7.47, 6.986, 21.943], [9.226, 0.42, 20.107], [0.469, 9.711, 21.749], [7.783, 0.378, 17.94], [0.47, 1.738, 21.944], [5.72, 7.314, 23.758], [0.47, 4.461, 21.751], [5.796, 6.702, 18.256], [9.217, 9.753, 23.705], [4.86, 10.176, 15.411], [2.294, 3.145, 19.651], [1.516, 9.214, 14.464], [9.218, 2.062, 23.757], [7.777, 3.003, 17.897], [3.97, 8.459, 23.335], [7.468, 1.736, 21.943], [3.801, 9.641, 19.65], [5.719, 5.873, 22.236], [7.596, 5.702, 18.255], [2.215, 0.471, 20.105], [5.668, 5.646, 20.086], [9.051, 7.161, 16.22], [2.219, 7.312, 23.76], [0.597, 8.158, 18.037], [5.718, 0.624, 22.233], [9.219, 7.312, 23.759], [5.645, 0.048, 19.97], [2.878, 7.593, 16.578], [3.967, 4.459, 21.752], [0.385, 9.496, 19.577], [7.469, 9.71, 21.748], [2.235, 7.016, 18.514], [3.967, 9.709, 21.75], [4.234, 7.875, 18.893], [2.217, 9.754, 23.708], [2.218, 0.624, 22.234], [0.47, 6.987, 21.945], [9.219, 0.624, 22.232], [5.719, 2.063, 23.758], [5.718, 4.505, 23.71], [6.856, 8.34, 18.232], [0.573, 5.664, 18.084], [7.469, 3.208, 23.334], [3.969, 1.737, 21.945], [9.342, 5.609, 20.073], [3.969, 6.985, 21.947], [7.467, 4.46, 21.75], [2.216, 4.504, 23.711], [7.502, 4.179, 19.527], [9.219, 5.873, 22.235], [7.522, 9.705, 19.506], [9.31, 3.083, 19.922], [3.836, 5.456, 17.914], [2.038, 1.631, 18.313], [3.988, 4.312, 19.634], [9.219, 4.502, 23.707], [3.289, 10.447, 17.797], [9.236, 1.731, 18.42], [5.72, 9.754, 23.707], [0.462, 4.322, 19.595], [9.382, 6.893, 18.128], [3.969, 3.208, 23.335], [2.791, 2.855, 11.908], [7.434, 3.057, 10.286], [10.472, 6.42, 14.384], [2.104, 8.433, 19.982], [9.487, 0.49, 11.447], [9.927, 1.802, 12.898], [5.738, 1.663, 17.354], [6.165, 10.007, 13.154], [10.173, 9.406, 12.446], [2.225, 5.658, 20.114], [7.114, 7.966, 15.074], [6.252, 3.491, 13.562], [2.945, 9.53, 15.89], [0.4, 2.932, 17.782], [1.403, 3.339, 15.71], [7.422, 0.896, 11.317], [8.099, 3.702, 12.762], [0.394, 0.411, 18.091]]}, "structure_after_r2SCAN": {"cell_angstrom": [10.5, 10.5, 29.0], "elements": "O O O O O Si O Si O O O O Si O Si O Si O Si O O O O Si O Si Si Si O Si O O O Si O Si Si O Si Si O O Si O O Si O Si O O O O O O O Si Si O O O O Si O O O O O O Si O O Si O O O O Hf O Hf Hf Hf Hf O O O O O O O Hf O O O O O O Hf O Hf Hf O O O O O O Hf O O O O Hf O Hf O O O Hf O Hf O O O O Hf O O O O O Hf Hf Hf O O Hf Hf O O Hf O Hf Hf Hf O Sr Sr O In O Sr O O O Sr In In O In O O O", "tags": "111010001010100110011111111010010001111111010010001100111010000001000010112111222221212221211121221211112122112121212222221122122212111112112112111111111111111111", "positions_angstrom": [[4.253, 1.904, 9.994], [2.691, 7.698, 9.847], [5.899, 6.849, 11.872], [7.817, 4.798, 8.006], [1.303, 5.66, 10.392], [1.522, 1.25, 6.255], [5.402, 3.393, 7.749], [4.64, 0.647, 6.386], [6.039, 1.853, 14.525], [2.52, 8.545, 5.435], [3.984, 4.4, 9.814], [1.077, 5.396, 6.736], [4.371, 0.432, 9.436], [9.558, 6.74, 7.967], [8.636, 4.002, 6.85], [9.371, 1.201, 9.376], [2.22, 6.802, 11.086], [3.071, 0.876, 6.141], [10.462, 2.067, 8.609], [2.077, 5.156, 14.847], [1.533, 7.805, 12.146], [7.682, 6.58, 9.986], [4.094, 0.983, 12.943], [9.601, 3.324, 13.105], [0.075, 4.264, 12.137], [1.109, 9.33, 12.704], [5.259, 0.544, 13.953], [1.106, 8.886, 6.153], [8.375, 6.868, 12.745], [4.436, 5.568, 5.754], [0.708, 10.421, 5.692], [0.724, 3.025, 9.748], [4.964, 9.688, 5.753], [10.241, 6.297, 6.548], [1.336, 2.779, 5.65], [6.509, 10.074, 11.434], [4.648, 6.431, 12.792], [1.928, 1.766, 14.236], [4.03, 3.184, 10.94], [2.537, 1.476, 12.81], [3.436, 6.034, 11.791], [9.421, 4.773, 9.868], [2.011, 4.146, 6.282], [1.843, 0.172, 12.055], [1.316, 8.785, 7.779], [4.153, 4.334, 8.234], [4.136, 7.49, 13.882], [5.995, 3.208, 6.225], [0.04, 7.7, 5.77], [4.352, 5.691, 7.375], [5.438, 3.425, 11.649], [9.963, 3.796, 14.594], [7.597, 3.036, 6.119], [9.241, 5.176, 5.88], [2.928, 10.245, 9.268], [0.347, 4.38, 10.565], [7.459, 7.225, 11.52], [9.753, 3.099, 7.591], [7.47, 8.823, 11.136], [5.626, 4.54, 5.36], [3.855, 8.33, 7.674], [4.02, 8.399, 6.044], [4.667, 7.1, 5.308], [5.421, 1.825, 5.621], [1.115, 1.322, 7.8], [5.241, 10.006, 10.427], [2.792, 3.655, 7.635], [5.012, 0.698, 7.971], [2.661, 8.774, 8.696], [3.067, 4.83, 5.24], [4.929, 5.132, 13.784], [8.626, 5.834, 8.936], [3.027, 2.675, 16.727], [5.407, 3.189, 19.021], [2.057, 2.092, 23.365], [5.613, 6.538, 15.991], [3.702, 6.1, 15.446], [8.991, 8.439, 19.248], [7.307, 8.49, 22.938], [2.055, 5.903, 21.843], [0.306, 8.491, 22.941], [0.307, 3.239, 22.94], [7.307, 7.016, 21.55], [9.059, 0.473, 19.695], [0.306, 9.741, 21.356], [7.678, 0.354, 17.505], [0.307, 1.768, 21.551], [5.557, 7.345, 23.364], [0.307, 4.491, 21.358], [5.663, 6.73, 17.935], [9.054, 9.784, 23.312], [4.818, 10.182, 15.236], [2.113, 3.159, 19.359], [1.344, 9.246, 14.284], [9.055, 2.092, 23.364], [7.58, 3.0, 17.512], [3.807, 8.489, 22.942], [7.305, 1.767, 21.55], [3.66, 9.661, 19.286], [5.556, 5.903, 21.842], [7.441, 5.7, 17.909], [2.057, 0.492, 19.725], [5.489, 5.651, 19.708], [8.918, 7.195, 15.944], [2.056, 7.343, 23.367], [0.433, 8.184, 17.701], [5.555, 0.654, 21.84], [9.056, 7.343, 23.366], [5.504, 0.078, 19.547], [2.679, 7.609, 16.228], [3.804, 4.489, 21.359], [0.236, 9.539, 19.203], [7.306, 9.74, 21.355], [2.071, 7.055, 18.164], [3.804, 9.739, 21.357], [4.094, 7.925, 18.495], [2.054, 9.784, 23.315], [2.055, 0.654, 21.841], [0.306, 7.018, 21.552], [9.056, 0.655, 21.839], [5.556, 2.094, 23.365], [5.555, 4.535, 23.317], [6.763, 8.346, 17.845], [0.428, 5.683, 17.698], [7.306, 3.239, 22.941], [3.806, 1.767, 21.552], [9.203, 5.643, 19.692], [3.806, 7.016, 21.554], [7.304, 4.49, 21.358], [2.053, 4.534, 23.318], [7.322, 4.168, 19.155], [9.056, 5.904, 21.842], [7.388, 9.742, 19.118], [9.142, 3.113, 19.506], [3.702, 5.495, 17.54], [1.903, 1.661, 17.999], [3.812, 4.311, 19.255], [9.056, 4.533, 23.314], [3.16, 10.507, 17.456], [9.082, 1.762, 17.999], [5.557, 9.785, 23.314], [0.306, 4.344, 19.224], [9.223, 6.913, 17.844], [3.806, 3.239, 22.942], [2.731, 2.835, 11.851], [7.355, 3.084, 10.217], [10.381, 6.44, 14.234], [1.962, 8.47, 19.611], [9.395, 0.472, 11.321], [9.906, 1.811, 12.722], [5.542, 1.632, 17.103], [6.186, 10.022, 13.044], [10.072, 9.356, 12.241], [2.076, 5.68, 19.721], [7.015, 8.224, 15.065], [6.264, 3.614, 13.528], [2.855, 9.558, 15.599], [0.291, 2.959, 17.435], [1.372, 3.359, 15.477], [7.343, 0.915, 11.164], [8.071, 3.701, 12.626], [0.264, 0.444, 17.704]]}, "run_times": ["melt and quench of 2 cells with the learned potential PET-MAD, 64 runs (162 atoms): 3,182 to 5,678 s each on 4 vCPUs (AMD EPYC, Intel Xeon).", "r²SCAN relaxation, 128 runs (162 atoms): 132 to 921 s each on 16 vCPUs (AMD EPYC, Intel Xeon).", "HSE06 single point, 4 runs (162 atoms): 503 to 770 s each on 16 vCPUs (AMD EPYC)."]}